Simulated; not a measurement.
{"formula": "Y2FeAl3", "space_group": "P6_3/mmc", "property": "magnetocrystalline anisotropy and orbital moments", "method": {"name": "r²SCAN with spin–orbit coupling, in the projected form, by second variation, summed by tetrahedra, without the spins' canting", "program": "dft", "known_error": "On 20 ferromagnetic metals in our tests, given their measured structures and orders, it had the measured easy direction for 16 and the anisotropy constant within a factor of two for 10, but another order can reverse its sign. r²SCAN has no unique form for spins that can tilt. On 60 random magnets with small cells, in the DFT code but with smearing, older PAW data and coarser k-meshes, the spin–orbit part in its multicollinear form, which we trust less, differed from the projected form's by a median of 21%, and had the other sign for 6."}, "notes": ["The anisotropy is for 0 K, and includes the dipolar energy. We haven't tested the orbital moments against measurements.", "The remaining notes are on the crystal's structure and ground state.", "r²SCAN puts the magnetic metals Cr, Fe and Co too low in energy beside many of their compounds, so one that has been made can seem unstable, most of all where that element is among its competing phases.", "r²SCAN can give a metal moments that are too large, or that the real one lacks, and can choose the wrong order."], "caution": "The crystal's structure or ground state is in some doubt; see the notes after the results.", "structure": {"cell": {"a": 5.551, "c": 8.736}, "sites": [["Y", "4f", "1/3", "2/3", 0.0598], ["Fe", "2a", 0, 0, 0], ["Al", "6h", 0.8358, 0.6716, 0.25]], "relaxed_in": "r²SCAN", "starting_structure": "a calculated one from the Alexandria database"}, "values": {"anisotropy_constant_MJ_per_m3": 0.091, "anisotropy_energy_meV_per_magnetic_atom": 0.066, "easy_axis": "[120]", "hard_axis": "c", "direction_is_clear_of_the_k_point_error": true, "orbital_moments_μB": {"spins along [120]": {"Y": -0.004, "Fe": 0.056}, "spins along a": {"Y": 0.0, "Fe": 0.056}}}, "ground_state": {"method": "r²SCAN", "program": "dft", "energy_above_hull_meV_per_atom": 12, "magnetic_order": "antiferromagnetic"}, "notes_on_the_results": {"notes": ["In the calculated order, spins are opposed in all of the Fe–Fe pairs at 4.37 Å and in 2/3 at 5.55 Å. The real crystal's pattern can be another.", "Spin–orbit coupling is added to the collinear state by second variation. In r²SCAN the spin moments within atomic spheres are Y ±0.05, Fe ±2.77 μB.", "The easiest direction is [120]. Spins along a cost 0.066 meV per magnetic atom more, and along c, the hardest, 0.084. The barrier between the first two is K = 0.091 MJ/m³, to within about 0.039 from the k-points and how they are summed. The order has less symmetry than the crystal, and this is for the domain whose spins are reversed by the shortest step along [110] and kept by that along a.", "In meV per magnetic atom, the energy along a less that along [120] is made of +0.065 from spin–orbit coupling in second variation with smearing, +0.003 from removing the smearing and −0.001 from the dipolar fields between the atoms (without a sample's shape). Half the change in each element's spin–orbit energy is Y +0.063, Fe −0.001, Al +0.001. That splits what two elements cause together equally between them, and would add up to the first part if second order were exact.", "Orbital moments are means over a site's atoms, projected on orthogonalised (Löwdin) atomic orbitals, in second variation, and positive where parallel to the atom's spin.", "The dipolar part is summed over the spin density of the run without spin–orbit coupling. It leaves out each atom's field on itself, taking an atom to be all the points that lie nearest to it.", "In its projected form, r²SCAN sees the spin density only along the direction that is being tested, so a tilt of the spins away from that direction has no exchange field. Symmetry lets the spins cant when they lie along some of these directions. The projected form leaves out the energy of that canting, which can exceed the whole anisotropy, and reverse its sign.", "The finest k-mesh has 864 points. The directions' energies are summed on it by tetrahedra, which have no smearing but converge more slowly with the k-mesh. The density, the spin and orbital moments and the elements' shares have a Gaussian smearing of 0.1 eV. The PAW data and the cutoff, of 561 eV, are the defaults of the DFT code.", "The remaining notes are on the crystal's structure and ground state.", "A non-collinear magnetic order, of which none was calculated, is likely to be lower."]}, "run_times": {"this_property": ["r²SCAN single point (24 atoms, 108 k-points, spin-polarised): 56 s on 8 vCPUs (Intel Xeon).", "NumPy and SciPy, dipolar sum over the spin density: 19 s on 8 vCPUs (Intel Xeon).", "r²SCAN single point with force-theorem magnetic anisotropy, continued from the converged state (24 atoms, 108 k-points, 864-point k-mesh for the non-self-consistent bands, spin-polarised): 11 min on 8 vCPUs (Intel Xeon).", "Together these used 96 vCPU-minutes."]}}